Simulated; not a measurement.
{"series": "A free film of a compound in the phase monoclinic (P2₁/c) with (011) faces, 8 layers of cations thick, in a 2×1 cell, at its crystal's own lattice, bare", "what_changes": "the compound", "about": "These values are gathered from the members' own records, and the series may have further members that aren't given here. A pair of members is compared in the methods that have both. The methods disagree on it if two put it in opposite orders, each by more than any stated margin, and it's otherwise too close to tell if one is within that margin. Signs are counted likewise. A percentage is null where the mean size is within the margin. Agreement between methods doesn't show that they're right.", "quantities": [{"quantity": "the mean surface energy of its two faces, in J/m²", "methods_and_checks": ["Single points, in VASP unless another code is named, on r²SCAN+rVV10 structures that the learned potential PET-MAD searched, at 0 K with static nuclei. One-shot HSE06 is HSE06's energy and levels on r²SCAN+rVV10's orbitals, without self-consistency. r²SCAN+rVV10's bare surface energies, as means over Wulff shapes, against 17 measured on oxides, nearly all by calorimetry on powders: 28% off on average (our mark is 25%), and 7 are too large in size; the changes between them are 79% off (mark 50%), and 37 of 49 go the right way. This missed our marks. The measurements disagree too: monoclinic ZrO2 has 3.45 J/m² by its heat of solution (Radha et al., 2009), and 1.93 by that of adsorbing water (Drazin and Castro, 2015). r²SCAN+rVV10's shifts of the outer atoms, against 18 from diffraction on TiO2, Al2O3, MgO and ZnO: 64% off on average (our mark is 40%), and 12 are too large in size; 16 of 18 have the right sign. This missed our marks. A search with twice the effort, from another seed, found a lower form, by over 0.02 J/m², in 0 of 40 bare films that keep their phase. The largest gain was 0.00 J/m², or 0% of their mean surface energy. The records give the forms so found, but a film with no such start may have missed as much."], "members": [{"member": "HfO2", "r²SCAN+rVV10": 1.983, "r²SCAN": 1.751, "PBEsol": 1.634, "LDA": 1.833, "one-shot HSE06": 1.614}, {"member": "ZrO2", "r²SCAN+rVV10": 1.801, "r²SCAN": 1.589, "PBEsol": 1.49, "LDA": 1.69, "one-shot HSE06": 1.487}, {"member": "Hf0.5Zr0.5O2", "r²SCAN+rVV10": 1.888, "r²SCAN": 1.666, "PBEsol": 1.559, "LDA": 1.757, "one-shot HSE06": 1.547}], "agreement": {"margin": 0.02, "all methods": {"on_each_member's_sign": {"agree": 3, "disagree": 0}, "on_each_pair's_order": {"agree": 3, "disagree": 0}}, "r²SCAN against r²SCAN+rVV10": {"on_each_member's_sign": {"agree": 3, "disagree": 0}, "on_each_pair's_order": {"agree": 3, "disagree": 0}, "mean_difference": -0.222, "mean_absolute_difference_as_percent_of_the_mean_size": 11.7, "mean_absolute_difference_in_changes_between_members_as_percent_of_their_mean_size": 11.0}, "PBEsol against r²SCAN+rVV10": {"on_each_member's_sign": {"agree": 3, "disagree": 0}, "on_each_pair's_order": {"agree": 3, "disagree": 0}, "mean_difference": -0.33, "mean_absolute_difference_as_percent_of_the_mean_size": 17.4, "mean_absolute_difference_in_changes_between_members_as_percent_of_their_mean_size": 20.9}, "LDA against r²SCAN+rVV10": {"on_each_member's_sign": {"agree": 3, "disagree": 0}, "on_each_pair's_order": {"agree": 3, "disagree": 0}, "mean_difference": -0.131, "mean_absolute_difference_as_percent_of_the_mean_size": 6.9, "mean_absolute_difference_in_changes_between_members_as_percent_of_their_mean_size": 21.4}, "one-shot HSE06 against r²SCAN+rVV10": {"on_each_member's_sign": {"agree": 3, "disagree": 0}, "on_each_pair's_order": {"agree": 3, "disagree": 0}, "mean_difference": -0.341, "mean_absolute_difference_as_percent_of_the_mean_size": 18.1, "mean_absolute_difference_in_changes_between_members_as_percent_of_their_mean_size": 30.2}}}, {"quantity": "the film's energy over the compound's usual crystal, in meV per cation", "methods_and_checks": ["Single points, in VASP unless another code is named, on r²SCAN+rVV10 structures that the learned potential PET-MAD searched, at 0 K with static nuclei. One-shot HSE06 is HSE06's energy and levels on r²SCAN+rVV10's orbitals, without self-consistency. r²SCAN+rVV10's bare surface energies, as means over Wulff shapes, against 17 measured on oxides, nearly all by calorimetry on powders: 28% off on average (our mark is 25%), and 7 are too large in size; the changes between them are 79% off (mark 50%), and 37 of 49 go the right way. This missed our marks. The measurements disagree too: monoclinic ZrO2 has 3.45 J/m² by its heat of solution (Radha et al., 2009), and 1.93 by that of adsorbing water (Drazin and Castro, 2015). r²SCAN+rVV10's shifts of the outer atoms, against 18 from diffraction on TiO2, Al2O3, MgO and ZnO: 64% off on average (our mark is 40%), and 12 are too large in size; 16 of 18 have the right sign. This missed our marks. A search with twice the effort, from another seed, found a lower form, by over 0.02 J/m², in 0 of 40 bare films that keep their phase. The largest gain was 0.00 J/m², or 0% of their mean surface energy. The records give the forms so found, but a film with no such start may have missed as much."], "members": [{"member": "HfO2", "r²SCAN+rVV10": 576.8, "r²SCAN": 509.2, "PBEsol": 475.2, "LDA": 533.0, "one-shot HSE06": 469.3}, {"member": "ZrO2", "r²SCAN+rVV10": 533.0, "r²SCAN": 470.2, "PBEsol": 441.0, "LDA": 500.0, "one-shot HSE06": 440.0}, {"member": "Hf0.5Zr0.5O2", "r²SCAN+rVV10": 553.7, "r²SCAN": 488.6, "PBEsol": 457.1, "LDA": 515.3, "one-shot HSE06": 453.6}], "agreement": {"margin": 3.0, "all methods": {"on_each_member's_sign": {"agree": 3, "disagree": 0}, "on_each_pair's_order": {"agree": 3, "disagree": 0}}, "r²SCAN against r²SCAN+rVV10": {"on_each_member's_sign": {"agree": 3, "disagree": 0}, "on_each_pair's_order": {"agree": 3, "disagree": 0}, "mean_difference": -65.2, "mean_absolute_difference_as_percent_of_the_mean_size": 11.8, "mean_absolute_difference_in_changes_between_members_as_percent_of_their_mean_size": 11.0}, "PBEsol against r²SCAN+rVV10": {"on_each_member's_sign": {"agree": 3, "disagree": 0}, "on_each_pair's_order": {"agree": 3, "disagree": 0}, "mean_difference": -96.7, "mean_absolute_difference_as_percent_of_the_mean_size": 17.4, "mean_absolute_difference_in_changes_between_members_as_percent_of_their_mean_size": 21.9}, "LDA against r²SCAN+rVV10": {"on_each_member's_sign": {"agree": 3, "disagree": 0}, "on_each_pair's_order": {"agree": 3, "disagree": 0}, "mean_difference": -38.4, "mean_absolute_difference_as_percent_of_the_mean_size": 6.9, "mean_absolute_difference_in_changes_between_members_as_percent_of_their_mean_size": 24.7}, "one-shot HSE06 against r²SCAN+rVV10": {"on_each_member's_sign": {"agree": 3, "disagree": 0}, "on_each_pair's_order": {"agree": 3, "disagree": 0}, "mean_difference": -100.0, "mean_absolute_difference_as_percent_of_the_mean_size": 18.1, "mean_absolute_difference_in_changes_between_members_as_percent_of_their_mean_size": 33.1}}}, {"quantity": "the film's gap, in eV", "methods_and_checks": ["Single points, in VASP unless another code is named, on r²SCAN+rVV10 structures that the learned potential PET-MAD searched, at 0 K with static nuclei. One-shot HSE06 is HSE06's energy and levels on r²SCAN+rVV10's orbitals, without self-consistency. The crystals' ionisation energies in HSE06, one-shot or self-consistent, against 9 from photoemission on oxides and GaN: 7% off on average (our mark is 10%), and 3 are too large in size; the changes between them are 71% off (mark 50%), and 24 of 27 go the right way. This missed our marks. A search with twice the effort, from another seed, found a lower form, by over 0.02 J/m², in 0 of 40 bare films that keep their phase. The largest gain was 0.00 J/m², or 0% of their mean surface energy. The records give the forms so found, but a film with no such start may have missed as much. One-shot gaps are wider than self-consistent ones by 10% in TiO2, 32% in CeO2, and within 5% of them in our other compounds that had both."], "members": [{"member": "HfO2", "r²SCAN+rVV10": 4.5, "one-shot HSE06": 5.5}, {"member": "ZrO2", "r²SCAN+rVV10": 4.2, "one-shot HSE06": 5.38}, {"member": "Hf0.5Zr0.5O2", "r²SCAN+rVV10": 4.21, "one-shot HSE06": 5.4}], "agreement": {"margin": 0.05, "one-shot HSE06 against r²SCAN+rVV10": {"on_each_member's_sign": {"agree": 3, "disagree": 0}, "on_each_pair's_order": {"agree": 2, "disagree": 0, "too_close_to_tell": 1}, "mean_difference": 1.12, "mean_absolute_difference_as_percent_of_the_mean_size": 26.1, "mean_absolute_difference_in_changes_between_members_as_percent_of_their_mean_size": 63.3}}}, {"quantity": "the crystal's ionisation energy through the film's faces, as their mean, in eV", "methods_and_checks": ["Single points, in VASP unless another code is named, on r²SCAN+rVV10 structures that the learned potential PET-MAD searched, at 0 K with static nuclei. One-shot HSE06 is HSE06's energy and levels on r²SCAN+rVV10's orbitals, without self-consistency. The crystals' ionisation energies in HSE06, one-shot or self-consistent, against 9 from photoemission on oxides and GaN: 7% off on average (our mark is 10%), and 3 are too large in size; the changes between them are 71% off (mark 50%), and 24 of 27 go the right way. This missed our marks. A search with twice the effort, from another seed, found a lower form, by over 0.02 J/m², in 0 of 40 bare films that keep their phase. The largest gain was 0.00 J/m², or 0% of their mean surface energy. The records give the forms so found, but a film with no such start may have missed as much. One-shot gaps are wider than self-consistent ones by 10% in TiO2, 32% in CeO2, and within 5% of them in our other compounds that had both."], "members": [{"member": "HfO2", "r²SCAN+rVV10": 6.37, "one-shot HSE06": 7.1}, {"member": "ZrO2", "r²SCAN+rVV10": 6.29, "one-shot HSE06": 7.02}, {"member": "Hf0.5Zr0.5O2", "r²SCAN+rVV10": 6.32, "one-shot HSE06": 7.05}], "agreement": {"margin": 0.05, "one-shot HSE06 against r²SCAN+rVV10": {"on_each_member's_sign": {"agree": 3, "disagree": 0}, "on_each_pair's_order": {"agree": 1, "disagree": 0, "too_close_to_tell": 2}, "mean_difference": 0.73, "mean_absolute_difference_as_percent_of_the_mean_size": 11.5, "mean_absolute_difference_in_changes_between_members_as_percent_of_their_mean_size": 0.0}}}, {"quantity": "the mean surface stress, in N/m", "methods_and_checks": ["Single points, in VASP unless another code is named, on r²SCAN+rVV10 structures that the learned potential PET-MAD searched, at 0 K with static nuclei. One-shot HSE06 is HSE06's energy and levels on r²SCAN+rVV10's orbitals, without self-consistency. It hasn't been checked against measurements. A search with twice the effort, from another seed, found a lower form, by over 0.02 J/m², in 0 of 40 bare films that keep their phase. The largest gain was 0.00 J/m², or 0% of their mean surface energy. The records give the forms so found, but a film with no such start may have missed as much."], "members": [{"member": "HfO2", "r²SCAN+rVV10": 0.22}, {"member": "ZrO2", "r²SCAN+rVV10": 0.4}, {"member": "Hf0.5Zr0.5O2", "r²SCAN+rVV10": 0.27}]}]}